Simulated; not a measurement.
{"formula": "RhB", "space_group": "P6_3/mmc", "property": "shifts of the vibrations at Γ with pressure", "method": {"name": "harmonic modes at Γ, from force constants by perturbation theory in r²SCAN, in cells with 2% less and more volume, with the shape and atoms relaxed", "program": "The DFT code, with our own scripts for the modes and their slopes", "known_error": "In our only test on a metal, Sb, the slope was nearly twice the measured one, while in 14 insulators without moments, half of 62 measured slopes, all under 10 cm⁻¹ per GPa, were met within 0.4."}, "notes": ["A Grüneisen parameter is −d ln ν/d ln V, and a slope is that times the frequency over the bulk modulus, both at zero pressure and 0 K.", "In our tests on 20 non-magnetic metals in r²SCAN, 1.5 times the k-points along each axis changed the highest line's Grüneisen parameter by 3% or less in 18, and by 10 and 14% in the other two.", "In our tests, two codes' Grüneisen parameters differed by up to 0.15 for lines above 170 cm⁻¹, and mostly by up to 0.4 for those from 90 to 150, and none under 90 was compared.", "The k-points can move a metal's low modes far: in our tests a denser mesh raised one by half in one metal, and made a large imaginary one real in another."], "caution": "Some of these results are doubtful; see the notes after them.", "structure": {"cell": {"a": 3.361, "c": 4.129}, "sites": [["Rh", "2c", "1/3", "2/3", 0.25], ["B", "2a", 0, 0, 0]], "relaxed_in": "r²SCAN", "starting_structure": "a calculated one from the Materials Project"}, "values": {"highest_mode_slope_cm-1_per_GPa": 4.9, "highest_mode_gruneisen_parameter": 2.5, "least_gruneisen_parameter_of_modes_from_50_cm-1": 1.77, "modes": [{"frequency_cm-1": 211, "symmetry": "E2g", "allowed_in": "Raman", "gruneisen_parameter": 2.41, "slope_cm-1_per_GPa": 1.8, "kinetic_energy_and_motion": "Rh 100%"}, {"frequency_cm-1": 278, "symmetry": "A2u", "allowed_in": "infrared", "gruneisen_parameter": 2.46, "slope_cm-1_per_GPa": 2.4, "kinetic_energy_and_motion": "B 90%"}, {"frequency_cm-1": 281, "symmetry": "B1g", "allowed_in": "neither Raman nor infrared", "gruneisen_parameter": 1.77, "slope_cm-1_per_GPa": 1.7, "kinetic_energy_and_motion": "Rh 100%"}, {"frequency_cm-1": 445, "symmetry": "E2u", "allowed_in": "neither Raman nor infrared", "gruneisen_parameter": 2.06, "slope_cm-1_per_GPa": 3.2, "kinetic_energy_and_motion": "B 100%; stretches Rh–B"}, {"frequency_cm-1": 501, "symmetry": "E1u", "allowed_in": "infrared", "gruneisen_parameter": 2.08, "slope_cm-1_per_GPa": 3.6, "kinetic_energy_and_motion": "B 90%; stretches Rh–B"}, {"frequency_cm-1": 568, "symmetry": "B2u", "allowed_in": "neither Raman nor infrared", "gruneisen_parameter": 2.5, "slope_cm-1_per_GPa": 4.9, "kinetic_energy_and_motion": "B 100%"}], "bulk_modulus_GPa": 291, "percent_change_of_axes_for_1_percent_of_volume": {"a": 0.23, "c": 0.53}}, "ground_state": {"method": "r²SCAN", "program": "dft", "energy_above_hull_meV_per_atom": 0, "magnetic_order": "none"}, "notes_on_the_results": {"notes": ["If it's really a metal, free electrons largely hide the infrared lines.", "A separate calculation of its harmonic spectrum, by frozen waves, found no imaginary mode at its own wavevectors.", "The remaining notes are on the crystal's structure and ground state.", "Learned potentials relaxed some other structures of this formula and put them higher, and DFT didn't calculate them, so one may still be lower."]}, "run_times": {"this_property": ["r²SCAN relaxation in a fixed cell, 5 runs (4 atoms, 6,400 k-points, 1 step): 6 to 7 s each on 16 vCPUs (AMD EPYC), summing to 32 s.", "r²SCAN DFPT Γ-point phonons with their ground state, 3 runs (4 atoms, 5,808 k-points): 1.9 to 2.3 min each on 16 vCPUs (AMD EPYC), summing to 6.4 min.", "Together these used 1.9 vCPU-hours."]}}